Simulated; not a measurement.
{"formula": "TlMnFeCl6", "space_group": "P312", "property": "refractive index and optical absorption", "method": {"name": "r²SCAN+U+rVV10 by independent particles, moved to HSE06's gap, without excitons, local fields, phonons or spin–orbit coupling", "program": "dft", "known_error": "We have no test on magnets, and in our tests on 54 other crystals with direct gaps over 1.2 eV, it missed the refractive index measured below the gap by 3% on average."}, "notes": ["In a magnet one shift for all transitions is crude, and those within an ion's own shell, which colour many such crystals, are missing. If p, d or f levels of Tl form a band edge, spin–orbit coupling mixes them, which can brighten a weak or forbidden transition, though not one that parity forbids.", "Spin–orbit coupling, which is left out, narrows the band gap by an estimated 0.06 eV, and may move the onsets by as much.", "The onsets share the error of HSE06's gap. In our tests on 44 magnetic insulators of 3d metals, HSE06 missed the measured gap, mostly an edge of absorption, by 0.7 eV on average, and was usually too wide.", "The remaining notes are on the crystal's structure and ground state.", "In our tests on five chlorides and bromides, the gap in r²SCAN with a U was up to 1.5 eV too narrow.", "r²SCAN+U+rVV10 can choose the wrong magnetic order, or give one to a crystal that really has none."], "structure": {"cell": {"a": 6.426, "c": 6.827}, "sites": [["Tl", "1a", 0, 0, 0], ["Mn", "1d", "1/3", "2/3", 0.5], ["Fe", "1f", "2/3", "1/3", 0.5], ["Cl", "6l", 0.3804, 0.0149, 0.2954]], "relaxed_in": "r²SCAN+U+rVV10 (U = 1.7 eV on Mn and 2.5 eV on Fe)", "starting_structure": "a calculated one from the Alexandria database"}, "values": {"refractive_index_at_long_wavelengths": 1.96, "electronic_permittivity": 3.84, "refractive_index_at_589_nm": 2.23, "refractive_index_at_589_nm_by_polarisation": {"across c": 2.24, "along c": 2.2}, "birefringence_at_long_wavelengths": 0.0, "birefringence_at_589_nm": 0.035, "abbe_number": null, "onset_of_direct_absorption_at_1_per_μm_eV": 2.1, "onset_above_band_gap_eV": 0.08, "onset_of_direct_absorption_at_10_per_μm_eV": 2.95, "direct_absorption_at_589_nm_per_μm": 1.1, "efficiency_of_an_ideal_solar_cell_0.5_μm_thick_by_direct_absorption_percent": 19.2}, "ground_state": {"method": "r²SCAN+U+rVV10", "program": "dft", "energy_above_hull_meV_per_atom": 24, "magnetic_order": "antiferromagnetic"}, "notes_on_the_results": {"notes": ["Every transition is moved up by 0.63 eV, which makes the least direct gap 2.05 eV, as in HSE06. The band gap in HSE06 is 2.01 eV, and without phonons nothing is absorbed between the two.", "The transition across r²SCAN+U+rVV10's least direct gap is weak: its Kane energy 2|p|²/m is 0.06 eV, as a mean over polarisations (0.08 across c and 0.00 along c). No transition at that point up to 3.0 eV higher has a mean Kane energy of 1 eV.", "The polarisations' onsets lie close together: their spread, from where one reaches 1 per μm to where all do, is 0.05 eV.", "Up to 9 eV, the mean ε₂, smoothed by 0.1 eV, has peaks of 0.96 at 2.3 eV, 1.9 at 3.1 eV, 2.0 at 4.8 eV and 3.7 at 6.7 eV.", "Light of 589 nm lies above the direct gap, so the index there is the real part of a complex one, which we haven't tested and which can change fast with the wavelength. The mean index doesn't rise from 656 nm to 486, where it is 2.10 and 2.06, so it has no Abbe number.", "Sunlight (AM1.5G) offers 14.3 mA/cm² above the band gap of 2.01 eV, of which a film 500 nm thick on a mirror, with no reflection at its front, absorbs 12.2. With only the radiative loss of a perfect absorber with that gap, a film's efficiency would be 19.2%.", "The remaining notes are on the crystal's structure and ground state.", "The crystal's relaxation began in space group C2 with 9 atoms in the primitive cell, and ended within 0.03 Å of the higher symmetry of space group P312."]}, "run_times": {"this_property": ["HSE06 single point with band energies (18 atoms, 24 k-points, bands at 3 k-points, spin-polarised): 1.8 min on 32 vCPUs (Intel Xeon).", "r²SCAN+U+rVV10 single point with independent-particle optics (18 atoms, 96 k-points, 48-point k-mesh for the optics, 194 bands, k·p interpolation between the k-points, spin-polarised): 2.2 min on 16 vCPUs (Intel Xeon).", "r²SCAN+U+rVV10 single point with independent-particle optics (18 atoms, 96 k-points, 1 k-point for the optics, 48 empty bands, spin-polarised): 80 s on 16 vCPUs (Intel Xeon).", "Together these used 1.9 vCPU-hours."]}}